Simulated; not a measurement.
{"formula": "ZrPt", "space_group": "Cmcm", "property": "relaxed structure and ground state", "method": {"name": "PBE0", "program": "dft", "in_general": "The crystal is relaxed with density functional theory in a plane-wave PAW code, using PBE0, a hybrid functional with a quarter of exact exchange, with spin. DFT starts from a learned potential's guess (PET-MAD or PET-OMat) where that lies near the starting structure, and from the starting structure too where the guess goes far. A few collinear magnetic orders are tried wherever a moment survives, and the relaxation keeps the starting symmetry unless such an order lowers it. All this is at 0 K, for perfectly ordered crystals, without zero-point energy, spin–orbit coupling, a Hubbard U or long-range dispersion forces. Here r²SCAN relaxes each crystal first and searches its magnetic orders. PBE0 then relaxes it again on a coarser k-mesh, and its energy is corrected to the usual mesh by the change that r²SCAN shows between the two. In HSE06, where we tested it, that leaves an error of about 2 meV per atom in an insulator, and up to 20 in a metal. Where both functionals give a crystal no moments and a gap of over 0.15 eV, and r²SCAN shows that the coarser mesh displaces its structure, that is corrected in the same way."}, "notes": ["PBE0 began from r²SCAN's result, and ran on a coarser k-mesh. Its energy is corrected to the usual mesh by the change that r²SCAN shows between the two, which in a metal leaves it uncertain by 5 to 20 meV per atom."], "values": {"volume_Å3_per_atom": 18.96, "density_g_per_cm3": 12.54, "formation_energy_eV_per_atom": -1.26, "band_gap_eV": 0.0, "magnetic_order": "none"}, "structure": {"cell": {"a": 3.377, "b": 10.423, "c": 4.309}, "sites": [["Zr", "4c", 0, 0.1415, 0.25], ["Pt", "4c", 0, 0.4092, 0.25]], "relaxed_in": "PBE0", "starting_structure": "a calculated one from the Materials Project", "before_relaxation": {"space_group": "Cmcm", "cell": {"a": 3.433, "b": 10.407, "c": 4.282}, "sites": [["Zr", "4c", 0, 0.1413, 0.25], ["Pt", "4c", 0, 0.4077, 0.25]]}}, "notes_on_the_results": {"notes": ["Relaxed ZrPt: space group Cmcm, 4 atoms in the primitive cell, 18.96 Å³ per atom, 12.54 g/cm³", "Neighbours: Zr has 7 Pt (5 at 2.79 and 2 at 2.95 Å) and 8 Zr (2 at 3.38, 4 at 3.55 and 2 at 3.65 Å). Pt has 7 Zr (5 at 2.79 and 2 at 2.95 Å) and 2 Pt at 2.87 Å.", "Formation energy: −1.260 eV per atom, from hcp Zr (space group P6_3/mmc) and fcc Pt (space group Fm-3m, ferromagnetic in the lowest state that our search found in PBE0, unlike the real metal).", "Magnetism: no moments. No lower state with moments came from a search in r²SCAN, or from a start with high spins in PBE0.", "r²SCAN had relaxed the crystal to 19.14 Å³ per atom.", "Band gap (PBE0): none, so it is a metal."]}, "run_times": {"this_calculation": ["r²SCAN single point, 6 runs (4 atoms): from 4 s (420 k-points, light settings) to 12 s (3,000 k-points) on 4 vCPUs (AMD EPYC), summing to 37 s.", "r²SCAN relaxation (4 atoms, 480 k-points, 5 steps): 11 s on 4 vCPUs (AMD EPYC).", "r²SCAN relaxation (4 atoms, 3,000 k-points, 8 steps): 20 s on 16 vCPUs (AMD EPYC).", "PBE0 single point, 3 runs (4 atoms, 315 k-points): from 81 s to 12 min (spin-polarised) on 16 vCPUs (AMD EPYC), summing to 15 min.", "PBE0 relaxation (4 atoms, 315 k-points, 6 steps): 4.6 min on 16 vCPUs (AMD EPYC).", "Together these used 5.3 vCPU-hours."]}}